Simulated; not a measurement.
{"formula": "ZnCr4Se8", "space_group": "F-43m", "property": "band gap", "method": {"name": "HSE06, without phonons or spin–orbit coupling", "program": "dft", "known_error": "In our tests HSE06 left no gap in two magnets that are measured to have one of about 1 eV or more."}, "notes": ["The calculation keeps the crystal's symmetry, so it could miss a gap that needs orbitals or charges to order, or atoms to pair.", "The remaining notes are on the crystal's structure and ground state.", "Without a U, r²SCAN can turn an insulating sulfide or selenide with moments into a metal, as r²SCAN did GaV₄S₈ in our tests, though most such metals had no gap in HSE06 either.", "r²SCAN can give a metal moments that are too large, or that the real one lacks, and can choose the wrong order."], "values": {"band_gap_eV": 0.0}, "structure": {"cell": {"a": 10.33}, "sites": [["Zn", "4a", 0, 0, 0], ["Cr", "16e", 0.3821, 0.3821, 0.3821], ["Se", "16e", 0.1348, 0.1348, 0.1348], ["Se", "16e", 0.6223, 0.6223, 0.6223]], "relaxed_in": "r²SCAN", "starting_structure": "a calculated one from the Alexandria database"}, "ground_state": {"method": "r²SCAN", "program": "dft", "energy_above_hull_meV_per_atom": 22, "band_gap_eV": 0.0, "magnetic_order": "ferromagnetic"}, "notes_on_the_results": {"notes": ["It isn't counted as a half-metal in HSE06: the minority spin has a gap of 1.88 eV, but the Fermi level lies at or beyond its lower edge."]}, "run_times": {"this_property": ["HSE06 single point (13 atoms, 4×4×4 k-mesh, spin-polarised): 59 s on 16 vCPUs (AMD EPYC).", "HSE06 single point (13 atoms, 4×4×4 k-mesh, spin-polarised): 46 s on 32 vCPUs (AMD EPYC).", "PBEsol+U single point, 6 runs (13 atoms, 2×2×2 k-mesh, spin-polarised): 5 to 7 s each on 4 vCPUs, summing to 35 s.", "PBEsol+U search for the lowest filling of the orbitals (13 atoms, 2×2×2 k-mesh, spin-polarised, light settings): 5 s on 4 vCPUs (Intel Xeon Platinum 8488C).", "Together these used 43 vCPU-minutes."]}}